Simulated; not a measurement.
{"formula": "Li3MnSbO6", "space_group": "C2", "property": "Mössbauer parameters", "of": {"nucleus": "121Sb"}, "method": {"name": "r²SCAN", "program": "dft", "known_error": "In our tests its isomer shifts missed 16 measured ones by 0.5 mm/s on average, and its quadrupole couplings missed 83 measured ones of various elements, three of them Sb's, by 10% in the median."}, "notes": ["The parameters are for atoms at rest. Velocities are for the γ ray of 37.13 keV. They are calculated without the U, on the structure and in the magnetic order that r²SCAN+U gave. The coupling is eQVzz, for the ground level's tabulated quadrupole moment Q of −543 mb (Stone, IAEA, INDC(NDS)-0833, 2021).", "The hyperfine field rests on the calculated magnetic order, leaves out its orbital and dipolar parts, and isn't given as a value. At Sb in Pd₂MnSb it was 15% too large (Phys. Rev. C 13, OSTI 7362589).", "The isomer shift is against InSb, from the density at the nucleus by a straight line that is fitted to the measured shifts of 16 sites. In our tests that line put InSb itself at +0.47 mm/s, and not at zero. How well it ranks similar crystals hasn't been tested.", "Spin–orbit coupling is left out, which can move the gradients at and beside Sb. In our tests it moved some heavy elements' by next to nothing, and Bi's in Bi₂Se₃ by over half.", "The gradients are those of the magnetic state, whose order, uneven filling of the orbitals or slight distortion can give a site a gradient or an asymmetry that the structure's symmetry forbids.", "The remaining notes are on the crystal's structure and ground state.", "In our tests on oxides, the gap in r²SCAN with a U missed measured ones by 0.5 eV on average, and was about as often too wide as too narrow.", "r²SCAN+U can choose the wrong magnetic order, or give one to a crystal that really has none."], "caution": "The crystal's structure or ground state is in some doubt; see the notes after the results.", "values": {"sites": {"Sb": {"isomer_shift_mm_per_s": 7.64, "quadrupole_coupling_mm_per_s": -2.25, "Vzz_1e21_V_per_m2": 5.13, "asymmetry": 0.04, "Vzz_axis": "along c", "contact_hyperfine_field_T": null}}}, "structure": {"cell": {"a": 5.118, "b": 8.776, "c": 5.128, "beta": 107.35}, "sites": [["Li", "2a", 0, 0, 0], ["Li", "2a", 0, 0.3255, 0], ["Li", "2b", 0, 0.4609, 0.5], ["Mn", "2b", 0, 0.1287, 0.5], ["Sb", "2b", 0, 0.7904, 0.5], ["O", "4c", 0.2012, 0.961, 0.725], ["O", "4c", 0.2283, 0.2821, 0.7104], ["O", "4c", 0.2423, 0.1356, 0.2841]], "relaxed_in": "r²SCAN+U (U = 1.7 eV on Mn)", "starting_structure": "a calculated one from the Open Quantum Materials Database"}, "ground_state": {"method": "r²SCAN+U", "program": "dft", "energy_above_hull_meV_per_atom": 48, "magnetic_order": "antiferromagnetic"}, "notes_on_the_results": {"notes": ["At Sb the calculation gives a contact hyperfine field of size 8.2 T.", "By Löwdin's projections, Sb's valence shell holds 1.00 s and 1.81 p electrons, of which the p orbital along the axis of Vzz holds 0.59 electrons, and the two across it 0.61 each on average. These counts move charge from anions to cations, so they compare only between sites with like neighbours, and to about 0.03 electron. In our tests an imbalance of under 0.2 electron followed the gradient poorly. In a few test crystals an s electron was worth about −19 mm/s of shift, and a p electron +1.", "The remaining notes are on the crystal's structure and ground state.", "Another structure of this formula, one from OQMD in space group C2 too but with its atoms arranged differently, lies 8 meV per atom below the crystal."]}, "run_times": {"this_property": ["r²SCAN single point, 2 runs (22 atoms, spin-polarised): 7 s (48 k-points) and 20 s (192 k-points) on 16 vCPUs (AMD EPYC).", "r²SCAN single point with electric field gradients (22 atoms, 192 k-points, spin-polarised): 28 s on 16 vCPUs (AMD EPYC).", "r²SCAN single point (22 atoms, 192 k-points, spin-polarised): 68 s on 16 vCPUs (Intel Xeon).", "Together these used 33 vCPU-minutes."]}}